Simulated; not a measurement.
{"formula": "Sr2MgPd4Al3", "space_group": "P-4m2", "property": "electric field gradients and quadrupole couplings", "method": {"name": "r²SCAN", "program": "our DFT code", "known_error": "In our tests on 74 crystals, 83 quadrupole couplings of various elements lay typically 10% from the measured ones, and within 25% four times in five, though small ones can be far off."}, "notes": ["The gradients are for atoms at rest. Vzz is the tensor's principal value of largest size. A coupling is the size of eQVzz/h, for the isotope's tabulated quadrupole moment Q (Stone, IAEA, INDC(NDS)-0833, 2021). A site's number counts its element's sites in the structure's order."], "caution": "Some of these results are doubtful; see the notes after them.", "structure": {"cell": {"a": 4.469, "c": 10.281}, "sites": [["Sr", "2g", 0, 0.5, 0.2599], ["Mg", "1a", 0, 0, 0], ["Pd", "1c", 0.5, 0.5, 0.5], ["Pd", "1d", 0, 0, 0.5], ["Pd", "2g", 0, 0.5, 0.8632], ["Al", "1b", 0.5, 0.5, 0], ["Al", "2g", 0, 0.5, 0.6138]], "relaxed_in": "r²SCAN", "starting_structure": "a calculated one from the Alexandria database"}, "values": {"sites": {"Sr": {"Vzz_1e21_V_per_m2": -1.41, "asymmetry": 0.63, "isotope": "87Sr", "quadrupole_coupling_size_MHz": 10.4, "highest_NQR_line_MHz": 1.68}, "Mg": {"Vzz_1e21_V_per_m2": 1.13, "asymmetry": 0.0, "isotope": "25Mg", "quadrupole_coupling_size_MHz": 5.46, "highest_NQR_line_MHz": 1.64}, "Pd1": {"Vzz_1e21_V_per_m2": 8.74, "asymmetry": 0.0, "isotope": "105Pd", "quadrupole_coupling_size_MHz": 140, "highest_NQR_line_MHz": 41.9}, "Pd2": {"Vzz_1e21_V_per_m2": 8.53, "asymmetry": 0.0, "isotope": "105Pd", "quadrupole_coupling_size_MHz": 136, "highest_NQR_line_MHz": 40.8}, "Pd3": {"Vzz_1e21_V_per_m2": 5.16, "asymmetry": 0.49, "isotope": "105Pd", "quadrupole_coupling_size_MHz": 82.4, "highest_NQR_line_MHz": 23.7}, "Al1": {"Vzz_1e21_V_per_m2": 0.34, "asymmetry": 0.0, "Vzz_axis": "along c", "isotope": "27Al", "quadrupole_coupling_size_MHz": 1.2, "highest_NQR_line_MHz": 0.359}, "Al2": {"Vzz_1e21_V_per_m2": -0.74, "asymmetry": 0.04, "Vzz_axis": "along c (towards a neighbouring Pd)", "isotope": "27Al", "quadrupole_coupling_size_MHz": 2.61, "highest_NQR_line_MHz": 0.783}}}, "ground_state": {"method": "r²SCAN", "program": "our DFT code", "energy_above_hull_meV_per_atom": 11, "magnetic_order": "none"}, "notes_on_the_results": {"notes": ["By Löwdin's projections, Al1's p orbital along the axis of Vzz holds 0.74 electrons, and the two across it 0.83 each on average; Al2's p orbital along the axis of Vzz holds 0.78 electrons, and the two across it 0.71 each on average. These counts move charge from anions to cations, so they compare only between sites with like neighbours, and to about 0.03 electron. In our tests an imbalance of under 0.2 electron followed the gradient poorly.", "The gradient at Pd1, Pd2 and Pd3 is what is left of large parts that cancel. In our repeats of gradients over 0.3 × 10²¹ V/m² that passed our other checks, our DFT code's and VASP's sizes differed by over a quarter at 3 of 36 sites of Pd and 12 of 55 of Pt.", "At Sr, Mg, Pd1, Pd2 and Pd3, a coarser mesh of k-points may change the gradient by up to a quarter, or by 0.04 × 10²¹ V/m² where it is small."]}, "run_times": {"this_property": ["Our DFT code, r²SCAN single point with electric field gradients, 2 runs (10 atoms): 13 s (968 k-points) and 22 s (1,960 k-points) on 16 vCPUs (AMD EPYC).", "Our DFT code, r²SCAN single point (10 atoms, 432 k-points): 31 s on 4 vCPUs (AMD EPYC).", "Together these used 11 vCPU-minutes."]}}